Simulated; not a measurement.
{"formula": "RhV3O9", "space_group": "C2/c", "property": "electronic permittivity and Born charges", "method": {"name": "HSE06 perturbation theory, with the ions held, on the structure from r²SCAN", "program": "dft", "known_error": "In our tests of HSE06 on 19 crystals without moments, the electronic permittivity was typically 2% from the measured one, and at worst 35% too low."}, "notes": ["The indices and the reflectance, at normal incidence, hold well below the gap and above the vibrations, and the polarisability is by Clausius and Mossotti's relation. A single permittivity is a mean over directions, and the single index and the reflectance follow from the mean electronic permittivity. The principal indices are listed lowest first, and the birefringence is their spread.", "Tensors have x along a and y in the plane of a and b, and a Born tensor is that of the atom at its site's listed position, with a row for each direction of the field. An element's sites are numbered in the structure's order.", "The structure's stability wasn't tested in HSE06."], "caution": "Some of these results are doubtful; see the notes after them.", "values": {"electronic_permittivity": 4.8, "refractive_index": 2.19, "principal_refractive_indices": [2.178, 2.193, 2.201], "birefringence": 0.023, "reflectance_below_the_gap": 0.139, "electronic_polarisability_Å3_per_formula_unit": 26.2, "electronic_permittivity_tensor": [[4.77, 0, 0.03], [0, 4.85, 0], [0.03, 0, 4.79]], "born_charges_e": [{"site": "Rh", "mean": 3.45, "tensor": [[3.54, -0.04, -0.5], [-0.2, 3.41, -0.02], [0.3, 0.25, 3.4]]}, {"site": "V1", "mean": 5.48, "tensor": [[5.55, 0, 1.18], [0, 6.1, 0], [-0.26, 0, 4.78]]}, {"site": "V2", "mean": 5.39, "tensor": [[5.41, -0.81, 0.52], [0.77, 5.35, 0.06], [-0.8, 0.47, 5.42]]}, {"site": "O1", "mean": -2.68, "tensor": [[-1.42, -0.91, -2.08], [-0.83, -1.67, -2.16], [-1.93, -2.24, -4.94]]}, {"site": "O2", "mean": -2.67, "tensor": [[-2.96, 2.88, 0.63], [2.94, -4.32, -0.72], [0.82, -0.95, -0.72]]}, {"site": "O3", "mean": -2.02, "tensor": [[-1.57, 1.12, -1.55], [0.85, -2.0, 1.93], [-1.01, 1.66, -2.48]]}, {"site": "O4", "mean": -1.94, "tensor": [[-0.71, 0.29, 0.33], [0.55, -2.13, -1.96], [0.59, -1.93, -3.0]]}, {"site": "O5", "mean": -1.89, "tensor": [[-4.0, -0.63, 0.78], [-1.24, -0.82, 0.09], [1.35, 0.06, -0.84]]}]}, "structure": {"cell": {"a": 13.935, "b": 6.967, "c": 9.969, "beta": 125.88}, "sites": [["Rh", "4c", 0.25, 0.25, 0], ["V", "4e", 0, 0.4777, 0.25], ["V", "8f", 0.1231, 0.101, 0.1824], ["O", "4a", 0, 0, 0], ["O", "8f", 0.075, 0.3292, 0.1974], ["O", "8f", 0.1002, 0.3889, 0.9119], ["O", "8f", 0.1611, 0.0361, 0.8431], ["O", "8f", 0.2353, 0.1239, 0.1666]], "relaxed_in": "r²SCAN", "starting_structure": "a calculated one from the Alexandria database"}, "ground_state": {"method": "r²SCAN", "program": "dft", "energy_above_hull_meV_per_atom": 5, "magnetic_order": "none"}, "notes_on_the_results": {"notes": ["Where the gap without exact exchange is narrow or closed, as it is here, HSE06's electronic permittivity can be far off.", "The remaining notes are on the crystal's structure and ground state.", "In our tests on compounds of Rh, Ir, Pd, Pt or Au with oxygen or a halogen, so narrow a gap in r²SCAN was typically 45 to 65% narrower than HSE06's, which may itself be too wide."]}, "run_times": {"this_property": ["HSE06 single point (26 atoms, 24 k-points): 40 s on 16 vCPUs (Intel Xeon).", "HSE06 DFPT permittivity and Born charges with their ground state (26 atoms, 24 k-points, further k-points of its own for the field's response): 3.9 min on 32 vCPUs (Intel Xeon).", "Together these used 2.3 vCPU-hours."]}}